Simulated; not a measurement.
{"formula": "RbSrMoF6", "space_group": "Imma", "property": "effective masses", "method": {"name": "r²SCAN+U without spin–orbit coupling or phonons, as the bare bands' conductivity masses, averaged over each edge's carriers at 300 K", "program": "The DFT code and BoltzTraP2 26.3.1"}, "notes": ["A carrier's mass is the harmonic mean over directions.", "The distance to the next band is the least at one k-point, among the states within 0.1 eV of the edge.", "A density-of-states mass is that of one band with both spins which would hold as many carriers.", "The moments are held in their order, which a real crystal may have lost at 300 K. Another order, even of nearly the same energy, can halve or double a heavy mass.", "Values are capped at 50 mₑ. A heavier mass is only rough, and the interpolation's noise can make it far too light.", "These masses can depend strongly on the U, and with the same U two codes differed by a quarter in one of our tests. Real carriers in such a crystal may hop as small polarons, which are left out.", "Coordinates of k are in the reciprocal axes of the conventional cell.", "The remaining notes are on the crystal's structure and ground state.", "The gap in r²SCAN+U may be too narrow, but a U on Mo or W can also open a gap in a crystal that is really a metal.", "r²SCAN+U can choose the wrong magnetic order, or give one to a crystal that really has none."], "caution": "Some of these results are doubtful; see the notes after them.", "structure": {"cell": {"a": 7.578, "b": 7.967, "c": 10.671}, "sites": [["Rb", "4e", 0, 0.25, 0.5982], ["Sr", "4a", 0, 0, 0], ["Mo", "4c", 0.25, 0.25, 0.25], ["F", "4e", 0, 0.25, 0.1675], ["F", "4e", 0, 0.25, 0.8803], ["F", "16j", 0.2159, 0.0692, 0.3833]], "relaxed_in": "r²SCAN+U (U = 2.7 eV on Mo)", "starting_structure": "a calculated one from the Alexandria database"}, "values": {"electron_mass_mₑ": 1.3, "electron_masses_by_direction_mₑ": {"along a": 0.6, "along c": 2.8, "along b": 4.5}, "electron_density_of_states_mass_mₑ": 1.1, "effective_density_of_conduction_states_at_300_K_per_cm3": 2.8e+19, "conduction_bottom_at": "Γ", "distance_to_the_next_conduction_band_of_its_spin_eV": 0.74, "distance_to_the_conduction_bottom_of_the_other_spin_eV": 0.17, "hole_mass_mₑ": "over 50", "hole_masses_by_direction_mₑ": {"along b": "over 50", "along c": "over 50", "along a": "over 50"}, "hole_density_of_states_mass_mₑ": 25, "effective_density_of_valence_states_at_300_K_per_cm3": 3.2e+21, "valence_top_at": "zone-boundary point k = (0.5, 0, 0.5)", "distance_to_the_next_valence_band_of_its_spin_eV": 0.0, "distance_to_the_valence_top_of_the_other_spin_eV": 2.54}, "ground_state": {"method": "r²SCAN+U", "program": "dft", "energy_above_hull_meV_per_atom": 45, "magnetic_order": "ferromagnetic", "kind_of_order_is_decided_in_this_method": false}, "notes_on_the_results": {"notes": ["The valence band comes within 0.02 eV of its top at Γ too.", "Holes, whose edge lies at the zone-boundary point k = (0.5, 0, 0.5): 110 mₑ along b, 290 along c and 320 along a, with a harmonic mean of 190. Their band comes within 0.02 eV of that edge at Γ, where the gap counts as direct. Their density-of-states mass, that of one band with both spins which would hold as many carriers as all their valleys do, is 25.2 mₑ. At the edge's own wavevector, the next band of its spin lies 0.03 eV lower. Among the states within 0.1 eV of the edge, that vertical distance falls to zero. The other spin's edge lies about 2.54 eV lower.", "HSE06 puts the valence top at zone-boundary point k = (0, 0, 1), so the holes' masses may differ from these.", "HSE06 puts the conduction bottom in the other spin, so the electrons' masses may differ from these.", "The remaining notes are on the crystal's structure and ground state.", "The magnetic order is undecided, since the lowest states are too close to rank with confidence.", "The gap depends on the order: in r²SCAN+U and on the same k-points, another state, with opposed spins and no net moment, has a gap that is 0.08 eV wider."], "on_the_method": {"known_error": "We have no test on magnets or on bands as narrow as its holes', whose masses depend strongly on the functional and the U, and whose real carriers often hop as small polarons."}}, "run_times": {"this_property": ["r²SCAN+U single point with band energies, 5 runs (18 atoms, 128 k-points, spin-polarised): from 23 s (bands at 38 k-points) to 1.9 min (bands at 320 k-points) on 16 vCPUs (Intel Xeon), summing to 5.4 min.", "BoltzTraP2, band interpolation and Boltzmann transport (18 atoms, 5 bands, 425 irreducible k-points): 6 s on 4 vCPUs (AMD EPYC).", "Together these used 87 vCPU-minutes."]}}